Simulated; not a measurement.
{"formula": "C4H6CuN3", "space_group": "I-42d", "property": "Bader charges", "method": {"name": "r²SCAN+rVV10, with Bader's analysis of the density", "program": "our DFT code", "known_error": "In our tests on over 100 crystals, our DFT code's and VASP's mean charges of an element differed by 0.01 e in the median, and by about 0.3 e at most, in perchlorates, where our DFT code's match a calculation with all the electrons."}, "notes": ["Sites are numbered by element in the order of the structure's list, and are given only where an element's atoms differ by 0.05 e or more.", "A Bader charge is not an oxidation state: in a salt it's usually smaller, and in an alloy it also counts how the atoms share the space.", "Our own script averages the atoms' charges, and gives any maximum of the density on a bond between two like atoms of a non-metal or metalloid to those atoms.", "The remaining notes are on the crystal's structure and ground state.", "The gap in r²SCAN+rVV10 is typically 20 to 30% too narrow, by our tests."], "caution": "The crystal's structure or ground state is in some doubt; see the notes after the results.", "structure": {"cell": {"a": 13.656, "c": 5.236}, "sites": [["Cu", "8d", 0.178, 0.25, 0.125], ["C", "16e", 0.0032, 0.6396, 0.5004], ["C", "16e", 0.0353, 0.7033, 0.2876], ["N", "8d", 0.0258, 0.25, 0.125], ["N", "16e", 0.1288, 0.7201, 0.231], ["H", "16e", 0.0249, 0.0699, 0.8209], ["H", "16e", 0.0566, 0.1733, 0.6428], ["H", "16e", 0.0642, 0.6253, 0.629]], "relaxed_in": "r²SCAN+rVV10", "starting_structure": "a measured one from the Crystallography Open Database"}, "values": {"mean_charges_e": {"Cu": 0.66, "C": 0.52, "N": -1.0, "H": 0.04}, "charges_of_unlike_sites_e": {"C1": 0.0, "C2": 1.05, "N1": -1.31, "N2": -0.84}, "mean_basin_volumes_Å3": {"Cu": 17.2, "C": 8.0, "N": 12.5, "H": 5.9}}, "ground_state": {"method": "r²SCAN+rVV10", "program": "our DFT code", "energy_above_hull_meV_per_atom": 149, "magnetic_order": "none"}, "notes_on_the_results": {"notes": ["The remaining notes are on the crystal's structure and ground state.", "Its volume ends 6% smaller than in the measured structure from which it began."]}, "run_times": {"this_property": ["Our DFT code, r²SCAN+rVV10 single point with Bader charges (56 atoms, 81 k-points): 42 s on 16 vCPUs (AMD EPYC)."]}}